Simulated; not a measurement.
{"formula": "TmP5", "space_group": "P2_1/m", "property": "surface energy and band edges", "of": {"face": "(0 1 0)", "termination": "half a plane of TmP, with P at 1.47 Å beneath it as cut"}, "method": {"name": "r²SCAN on a slab, with HSE06 for the band edges that are marked so", "program": "our DFT code", "known_error": "In our tests on ten faces, ionisation energies were on average 0.4 eV off in HSE06 and 0.8 in r²SCAN, and up to 1.1 and 1.7 too low (MgO), and seven faces' affinities 0.3 and 0.4 eV off on average, and up to 0.9 and 1.2; the surface energy is untested."}, "notes": ["The band edges are the crystal's own, and leave out the face's states in the gap.", "The cut leaves half of one plane on each side, and a face that ends in a whole plane can have very different values.", "The cut breaks 11.7 Tm–P (2.89 to 2.97 Å) and 3.9 P–P (2.20 Å) bonds per nm², for the two new faces together.", "The band edges leave out the 4f levels of Tm, which may really lie in the gap and set the ionisation energy or the affinity.", "The slab is bare and stoichiometric. A learned potential (PET-OMat) chose its cut and starting positions, from which r²SCAN relaxed it, with its middle held. A reconstruction may have been missed.", "The remaining notes are on the crystal's structure and ground state.", "Tm is calculated as trivalent, with its 4f electrons held in the core, so their moment and levels are left out. Its PAW file is pslibrary's, regenerated with an added f projector that was set by agreement with VASP.", "Tm's empty 4f level may really lie below the conduction band, and narrow the gap."], "caution": "Some of these results are doubtful; see the notes after them.", "values": {"surface_energy_J_per_m2": 0.98, "ionisation_energy_eV": 4.9, "electron_affinity_eV": 4.57, "ionisation_energy_hse06_eV": 5.21, "electron_affinity_hse06_eV": 4.52, "gap_at_face_eV": 0.17, "filled_surface_states_above_valence_top_eV": 0.16, "tensile_surface_stress_averaged_over_directions_N_per_m": 1.2, "outer_atoms_move_out_from_slab_middle_A": {"Tm": -0.55, "P": 0.26}}, "structure": {"cell": {"a": 4.926, "b": 9.335, "c": 5.314, "beta": 102.45}, "sites": [["Tm", "2e", 0.0014, 0.25, 0.3474], ["P", "2e", 0.275, 0.25, 0.8916], ["P", "4f", 0.285, 0.5286, 0.4041], ["P", "4f", 0.3841, 0.5929, 0.0437]], "relaxed_in": "r²SCAN", "starting_structure": "a calculated one from the Materials Project", "slab": {"atoms": 72, "thickness_A": 28.0, "surface_cell": {"a": 5.31, "b": 9.85, "gamma": 77.6}}}, "ground_state": {"method": "r²SCAN", "program": "our DFT code", "energy_above_hull_meV_per_atom": 0, "magnetic_order_without_4f_moments": "none"}, "notes_on_the_results": {"notes": ["Relaxing moves Tm atoms by up to 1.2 Å, so the values are of a face that has rearranged, and may no longer end as it was cut.", "Another cut of this face gives 0.98 J/m², as the mean of its two sides.", "The remaining notes are on the crystal's structure and ground state.", "In r²SCAN, a gap as narrow as this crystal's is often half the real one, or less."]}, "run_times": {"this_property": ["The learned potential PET-OMat, first guess at the structure, which DFT may not use (12 atoms): 12 s on 4 vCPUs (AMD EPYC).", "The learned potential PET-OMat, screening and relaxations of candidate slabs, 4 runs (at most 128 atoms): from 45 s (1 face) to 5.7 min (14 faces) on 16 vCPUs (AMD EPYC), summing to 10 min.", "Our DFT code, r²SCAN relaxation in a fixed cell, 11 runs (cell with vacuum): from 47 s (36 atoms, 12 k-points, 7 steps) to 3.6 min (60 atoms, 9 k-points, 24 steps) on 16 vCPUs (Intel Xeon), summing to 17 min.", "Our DFT code, r²SCAN single point, 17 runs: from 14 s (24 atoms, 16 k-points, cell with vacuum) to 83 s (84 atoms, 9 k-points, cell with vacuum) on 16 vCPUs (Intel Xeon), summing to 12 min.", "Our DFT code, r²SCAN single point, 4 runs: from 19 s (12 atoms, 135 k-points) to 47 s (36 atoms, 6 k-points, cell with vacuum) on 4 vCPUs (Intel Xeon), summing to 1.8 min.", "Our DFT code, r²SCAN single point with band energies, 4 runs (cell with vacuum): from 71 s (60 atoms, 15 k-points, bands at 14 k-points) to 2.3 min (72 atoms, 18 k-points, bands at 22 k-points) on 16 vCPUs (Intel Xeon), summing to 7.4 min.", "Our DFT code, r²SCAN single point with band energies, 2 runs (12 atoms, bands at 1 k-point): 13 s (72 k-points) and 13 s (90 k-points) on 4 vCPUs (Intel Xeon).", "Our DFT code, HSE06 single point with band energies (12 atoms, 72 k-points, bands at 3 k-points): 2.4 min on 16 vCPUs (Intel Xeon).", "Our DFT code, HSE06 single point, 5 runs (cell with vacuum): from 8.3 min (24 atoms, 16 k-points) to 2.4 h (60 atoms, 4 k-points) on 16 vCPUs, summing to 3.7 h.", "Together these used 73 vCPU-hours.", "These runs were for 5 cuts of its faces together."]}}